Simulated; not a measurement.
{"property": "hyperfine couplings of a paramagnetic defect, as ESR and ENDOR would see them", "host": "wurtzite GaN", "formula": "GaN", "defect": "B on a site of Ga next to an interstitial N", "symbol": "B_Ga–N_i", "charge": 2, "spin_S": "1/2", "method": "Every coupling is calculated by DFT, and not measured, in the plane-wave PAW program VASP 6.6.1 (a patched build), with the tensors as in Szász, Hornos, Marsman and Gali (Phys. Rev. B 88, 075202). Each is under its method's name: the screened hybrid HSE06; DD-PBE0, an unscreened hybrid with a share of 1/ε∞ = 0.184 of exact exchange (with ε∞ from r²SCAN in our DFT code); the meta-GGA r²SCAN; or the GGA PBEsol. With less exact exchange a trapped carrier tends to spread further. The cell has 156 sites, on r²SCAN's lattice from our DFT code, with the Γ point alone, a cutoff of 405 eV and the PAW files B, Ga_d_GW and N. The starting structure and the spin came from an earlier search over sites, shapes and spins, in r²SCAN and HSE06 in our DFT code. HSE06 relaxed it at that spin, aiming at forces under 0.05 eV/Å. Each method was then made self-consistent at that one structure and spin, from HSE06's orbitals. To show the one k-point's error, which is probably smaller in the hybrids, PBEsol was also run on a 2×2×2 Monkhorst–Pack mesh. The contact term includes VASP's perturbative term for the core's polarisation at B and N, which VASP finds with a GGA's potential in every method. It leaves out the frozen core's polarisation at Ga. The calculation is scalar-relativistic, with no spin–orbit coupling, and so has no g shift and no orbital term. It has no vibrations either. Nuclear spins, moments and abundances are from EasySpin's table, after Stone (IAEA INDC(NDS)-0658 and 0650).", "lab_check": "For nuclei other than transition-metal guests' own, the method passed its check against 73 measured couplings of 45 centres: HSE06's median error in a coupling's size was 7%, with 65 within 30%. DD-PBE0's was 7%, r²SCAN's 10% and PBEsol's 19%. HSE06's median error in 16 measured quadrupole couplings' sizes was 8%, and 58 of 71 centres had the point group of their source's model. Signs weren't checked, and many of the measured values were read from abstracts or from others' tables. Another 8 measured centres have no finished calculation.", "known_error": "In tests in HSE06 on a few centres, the largest coupling of the atom with the most spin changed by up to 7% in a cell twice as large (5 centres, in SiC, AlN, Si₃N₄ and HfO₂), by up to 3% with a higher cutoff and finer grids (9 centres), and by under 1% when relaxed further (10). In the first two of those tests, weaker couplings changed by up to 11% and 6%. All of those were at the Γ point. For five more centres in smaller cells of InGaZnO₄, In₂O₃ and ZnO, three of them at a mean-value point, the higher cutoff and finer grids changed none by over 4%. In narrower gaps the spin reaches further, and the errors are larger: for Se⁺ in Si, in PBEsol, 512 sites on a mesh changed the nearest Si's coupling by about 20%, and a weaker one by over a factor of two. Each PAW file was tested on a few small radicals or free ions, against all-electron X2C in PySCF in the same functional, with the coupling's operator by our own code. Each isotope below has VASP's error in a for the worst test with s-like spin, and for the worst with pure p or d spin, whose a comes from polarisation alone, where there was such a test. Those errors are percentages of the all-electron HSE06 value, and a positive one lies on the side away from zero. With p or d spin, much of r²SCAN's and PBEsol's difference from HSE06 in a is this error in the core's treatment, so b and the atoms' spins compare the functionals more fairly. The field gradients weren't tested in that way. Quadrupole couplings of B, Zn, Ga, Ge and In may be somewhat off. Searching 61 defects again, with three times the random moves, found a lower state at 7 of their 183 stable charges (4%).", "definitions": "Couplings are for H = S·A·I, with the state's whole spin S, and include the sign of the isotope's magnetic moment. The isotropic part a is the contact term. The axial part b is half of the dipolar principal value of largest size, so an axial tensor has a + 2b along its axis and a − b across it. At g = 2, 28.0 MHz splits a line by 1 mT. Vzz is the electric field gradient's principal value of largest size, and η is |Vxx − Vyy|/|Vzz|. In the methods other than HSE06, b and Vzz are from the principal values whose axes lie nearest to HSE06's. An atom's spin is the net spin, in electrons, of all the space that is nearer to it than to any other atom, so a vacancy's is shared among its neighbours. The parts by angular momentum are those within its PAW sphere, which misses much of a diffuse orbital and can take in some of a neighbour's. Places are in Å from the defect's middle. They and the axes are in the Cartesian frame of the primitive cell below. A small v is a vacancy.", "structure_in_HSE06": {"in_words": "One B lies 0.71 Å from a 4-fold site of Ga, with 3 N at 1.45 to 1.47 Å. One N lies 0.74 Å from a 4-fold site of Ga, with 2 N at 1.39 Å and 1 B at 1.45 Å. Those two atoms are 1.45 Å apart.", "atoms_as_element_x_y_z_spin": ["B 0.00 -0.60 0.41 -0.01", "N 0.00 0.60 -0.41 0.54", "N -1.27 1.03 -0.77 0.12", "N 1.27 1.03 -0.77 0.12", "N 0.00 -0.28 1.83 0.02", "N 0.00 -1.81 -0.42 0.02", "Ga 0.01 -2.03 2.66 0.00"]}, "spin_on_all_atoms_by_element": {"HSE06": {"B": -0.01, "Ga": 0.1, "N": 0.91}, "DD-PBE0": {"B": -0.01, "Ga": 0.1, "N": 0.91}, "r²SCAN": {"B": -0.01, "Ga": 0.1, "N": 0.91}, "PBEsol": {"B": 0.0, "Ga": 0.12, "N": 0.89}, "PBEsol on the mesh": {"B": 0.0, "Ga": 0.12, "N": 0.88}}, "isotopes": {"¹⁴N": {"I": "1", "γ/2π_MHz/T": 3.078, "Q_barn": 0.02044, "natural_abundance_percent": 99.632, "tests_on_radicals": {"with s-like spin": {"all_electron_a_in_HSE06_MHz": 127, "VASP's_error_percent": {"HSE06": 2, "r²SCAN": 13, "PBEsol": 5}}, "with pure p spin": {"all_electron_a_in_HSE06_MHz": 26.2, "VASP's_error_percent": {"HSE06": 6, "r²SCAN": 67, "PBEsol": 22}}, "VASP's_error_in_b_in_HSE06_percent": 3}}, "¹¹B": {"I": "3/2", "γ/2π_MHz/T": 13.663, "Q_barn": 0.04059, "natural_abundance_percent": 80.1, "tests_on_radicals": {"with s-like spin": {"all_electron_a_in_HSE06_MHz": 375, "VASP's_error_percent": {"HSE06": 1, "r²SCAN": 2, "PBEsol": 4}}, "with pure p spin": {"all_electron_a_in_HSE06_MHz": -22.0, "VASP's_error_percent": {"HSE06": 99, "r²SCAN": -81, "PBEsol": 5}}, "VASP's_error_in_b_in_HSE06_percent": 2}}, "⁶⁹Ga": {"I": "3/2", "γ/2π_MHz/T": 10.248, "Q_barn": 0.171, "natural_abundance_percent": 60.108, "tests_on_radicals": {"with s-like spin": {"all_electron_a_in_HSE06_MHz": 1783, "VASP's_error_percent": {"HSE06": -1, "r²SCAN": -3, "PBEsol": 0}}, "with pure p spin": {"all_electron_a_in_HSE06_MHz": -310, "VASP's_error_percent": {"HSE06": 22, "r²SCAN": 31, "PBEsol": 5}}, "VASP's_error_in_b_in_HSE06_percent": -2}}}, "about_the_shells": "No symmetry was imposed on the runs. The approximate point group has those of the crystal's operations that keep the nearby atoms within 0.07 Å (0.2 Å in a flexible network, if its bonds match), and the main spins and their couplings within 15%, in HSE06 or on a mesh if one was run. Spins and tensors are averaged over it, since the supercell and its k-point often have less symmetry than the defect. Where they split like nuclei by more than that, the group found is too low. A shell is the nuclei of one element that lie about as far from the defect's middle and whose principal values match within about 5% of the largest, by symmetry or by chance. Its values are their mean, and its place, neighbours and axis are those of one of them. Only the defect's own atoms, those with the most spin and the most strongly coupled are given, and none that lies nearly as close to the defect's image in the next cell. The values are for one frozen structure, whose spin can be gathered on fewer atoms than ESR finds. A real centre that hops or tunnels between like distortions shows their average, and one on another of the host's sites may differ.", "approximate_point_group": "Cs", "shells": [{"nucleus": "¹⁴N", "count": 1, "role": "the defect's own and the one with the most spin in HSE06", "place_Å": "0.00 0.60 -0.41", "neighbours": "2 N at 1.39 Å and 1 B at 1.45 Å", "spin_on_each_atom": {"HSE06": 0.536, "DD-PBE0": 0.517, "r²SCAN": 0.514, "PBEsol": 0.449, "PBEsol on the mesh": 0.452}, "spin_in_its_sphere_in_HSE06": {"s": 0.021, "p": 0.408}, "isotropic_a_MHz": {"HSE06": 37.9, "DD-PBE0": 33.1, "r²SCAN": 48.7, "PBEsol": 19.5, "PBEsol on the mesh": 19.7}, "core's_part_of_a_in_HSE06_MHz": -34.1, "axial_b_MHz": {"HSE06": 33.5, "DD-PBE0": 32.5, "r²SCAN": 32.8, "PBEsol": 27.9, "PBEsol on the mesh": 28.1}, "principal_values_in_HSE06_MHz": [105, 4.48, 4.31], "axis_of_b_in_HSE06": "0.00 0.60 0.80", "quadrupole_coupling_eQVzz/h_MHz": {"HSE06": 4.02, "DD-PBE0": 4.09, "r²SCAN": 4.21, "PBEsol": 4.23, "PBEsol on the mesh": 4.22}, "η_in_HSE06": 0.17}, {"nucleus": "¹¹B", "count": 1, "role": "the defect's own", "place_Å": "0.00 -0.60 0.41", "from_the_nearest_atom_with_the_most_spin_Å": 1.45, "neighbours": "3 N at 1.45 to 1.47 Å", "spin_on_each_atom": {"HSE06": -0.008, "DD-PBE0": -0.007, "r²SCAN": -0.01, "PBEsol": -0.003, "PBEsol on the mesh": -0.003}, "spin_in_its_sphere_in_HSE06": {"s": -0.004, "p": -0.013}, "isotropic_a_MHz": {"HSE06": -20.7, "DD-PBE0": -19.1, "r²SCAN": -22.7, "PBEsol": -13.9, "PBEsol on the mesh": -14.2}, "core's_part_of_a_in_HSE06_MHz": 1.96, "axial_b_MHz": {"HSE06": 2.45, "DD-PBE0": 2.41, "r²SCAN": 2.23, "PBEsol": 2.2, "PBEsol on the mesh": 2.21}, "principal_values_in_HSE06_MHz": [-24.2, -22.1, -15.8], "axis_of_b_in_HSE06": "0.00 0.81 -0.59", "quadrupole_coupling_eQVzz/h_MHz": {"HSE06": 4.17, "DD-PBE0": 4.11, "r²SCAN": 4.16, "PBEsol": 3.85, "PBEsol on the mesh": 3.86}, "η_in_HSE06": 0.32}, {"nucleus": "⁶⁹Ga", "count": 4, "place_Å": "-1.56 2.87 -0.01", "from_the_nearest_atom_with_the_most_spin_Å": 2.78, "neighbours": "4 N at 1.91 to 2.00 Å", "spin_on_each_atom": {"HSE06": 0.022, "DD-PBE0": 0.022, "r²SCAN": 0.022, "PBEsol": 0.024, "PBEsol on the mesh": 0.024}, "spin_in_its_sphere_in_HSE06": {"s": 0.005, "p": 0.017, "d": 0.004}, "isotropic_a_MHz": {"HSE06": 92.8, "DD-PBE0": 95.1, "r²SCAN": 107, "PBEsol": 110, "PBEsol on the mesh": 113}, "axial_b_MHz": {"HSE06": 12.1, "DD-PBE0": 12.4, "r²SCAN": 12.4, "PBEsol": 12.6, "PBEsol on the mesh": 12.7}, "principal_values_in_HSE06_MHz": [117, 81.2, 80.1], "axis_of_b_in_HSE06": "0.00 0.95 0.32", "quadrupole_coupling_eQVzz/h_MHz": {"HSE06": 31.6, "DD-PBE0": 31.4, "r²SCAN": 30.6, "PBEsol": 30.1, "PBEsol on the mesh": 30.2}, "η_in_HSE06": 0.24}, {"nucleus": "⁶⁹Ga", "count": 1, "place_Å": "0.01 -2.03 2.66", "from_the_nearest_atom_with_the_most_spin_Å": 4.05, "neighbours": "4 N at 1.91 to 1.94 Å", "spin_on_each_atom": {"HSE06": 0.003, "DD-PBE0": 0.003, "r²SCAN": 0.004, "PBEsol": 0.004, "PBEsol on the mesh": 0.004}, "spin_in_its_sphere_in_HSE06": {"s": 0.001, "p": 0.003, "d": 0.001}, "isotropic_a_MHz": {"HSE06": 16.0, "DD-PBE0": 17.5, "r²SCAN": 20.2, "PBEsol": 24.7, "PBEsol on the mesh": 22.7}, "axial_b_MHz": {"HSE06": 1.93, "DD-PBE0": 2.03, "r²SCAN": 2.26, "PBEsol": 2.43, "PBEsol on the mesh": 2.41}, "principal_values_in_HSE06_MHz": [19.8, 14.1, 14.0], "axis_of_b_in_HSE06": "0.00 0.89 -0.46", "quadrupole_coupling_eQVzz/h_MHz": {"HSE06": 13.7, "DD-PBE0": 13.5, "r²SCAN": 13.1, "PBEsol": 12.7, "PBEsol on the mesh": 12.5}, "η_in_HSE06": 0.41}, {"nucleus": "¹⁴N", "count": 2, "place_Å": "-1.27 1.04 -0.77", "from_the_nearest_atom_with_the_most_spin_Å": 1.39, "neighbours": "1 N at 1.39 Å and 2 Ga at 2.00 to 2.01 Å", "spin_on_each_atom": {"HSE06": 0.119, "DD-PBE0": 0.121, "r²SCAN": 0.118, "PBEsol": 0.125, "PBEsol on the mesh": 0.124}, "spin_in_its_sphere_in_HSE06": {"s": 0.002, "p": 0.07}, "isotropic_a_MHz": {"HSE06": 2.34, "DD-PBE0": 2.06, "r²SCAN": 7.23, "PBEsol": 1.73, "PBEsol on the mesh": 1.7}, "core's_part_of_a_in_HSE06_MHz": -5.86, "axial_b_MHz": {"HSE06": 7.03, "DD-PBE0": 7.01, "r²SCAN": 6.88, "PBEsol": 6.61, "PBEsol on the mesh": 6.55}, "principal_values_in_HSE06_MHz": [16.4, -4.99, -4.39], "axis_of_b_in_HSE06": "0.03 0.62 0.79", "quadrupole_coupling_eQVzz/h_MHz": {"HSE06": 4.61, "DD-PBE0": 4.53, "r²SCAN": 4.59, "PBEsol": 4.13, "PBEsol on the mesh": 4.13}, "η_in_HSE06": 0.49}, {"nucleus": "¹⁴N", "count": 1, "place_Å": "0.00 -1.81 -0.42", "from_the_nearest_atom_with_the_most_spin_Å": 2.41, "neighbours": "1 B at 1.47 Å and 3 Ga at 1.98 to 2.12 Å", "spin_on_each_atom": {"HSE06": 0.025, "DD-PBE0": 0.025, "r²SCAN": 0.026, "PBEsol": 0.026, "PBEsol on the mesh": 0.026}, "spin_in_its_sphere_in_HSE06": {"s": 0.002, "p": 0.017}, "isotropic_a_MHz": {"HSE06": 6.42, "DD-PBE0": 6.34, "r²SCAN": 7.01, "PBEsol": 6.35, "PBEsol on the mesh": 6.21}, "core's_part_of_a_in_HSE06_MHz": -1.22, "axial_b_MHz": {"HSE06": 1.43, "DD-PBE0": 1.42, "r²SCAN": 1.51, "PBEsol": 1.38, "PBEsol on the mesh": 1.4}, "principal_values_in_HSE06_MHz": [9.27, 5.02, 4.96], "axis_of_b_in_HSE06": "0.00 0.97 -0.23", "quadrupole_coupling_eQVzz/h_MHz": {"HSE06": -1.21, "DD-PBE0": -1.2, "r²SCAN": -1.17, "PBEsol": -1.11, "PBEsol on the mesh": -1.1}, "η_in_HSE06": 0.04}, {"nucleus": "¹⁴N", "count": 1, "place_Å": "0.00 -0.28 1.83", "from_the_nearest_atom_with_the_most_spin_Å": 2.41, "neighbours": "1 B at 1.46 Å and 3 Ga at 1.94 to 2.07 Å", "spin_on_each_atom": {"HSE06": 0.022, "DD-PBE0": 0.022, "r²SCAN": 0.024, "PBEsol": 0.024, "PBEsol on the mesh": 0.024}, "spin_in_its_sphere_in_HSE06": {"s": 0.002, "p": 0.016}, "isotropic_a_MHz": {"HSE06": 5.95, "DD-PBE0": 5.93, "r²SCAN": 6.59, "PBEsol": 6.23, "PBEsol on the mesh": 5.9}, "core's_part_of_a_in_HSE06_MHz": -1.13, "axial_b_MHz": {"HSE06": 1.35, "DD-PBE0": 1.35, "r²SCAN": 1.46, "PBEsol": 1.36, "PBEsol on the mesh": 1.36}, "principal_values_in_HSE06_MHz": [8.64, 4.61, 4.59], "axis_of_b_in_HSE06": "0.00 -0.56 0.83", "quadrupole_coupling_eQVzz/h_MHz": {"HSE06": -1.22, "DD-PBE0": -1.21, "r²SCAN": -1.19, "PBEsol": -1.15, "PBEsol on the mesh": -1.15}, "η_in_HSE06": 0.2}, {"nucleus": "⁶⁹Ga", "count": 1, "place_Å": "0.00 5.56 -0.02", "from_the_nearest_atom_with_the_most_spin_Å": 4.98, "neighbours": "4 N at 1.93 to 1.95 Å", "spin_on_each_atom": {"HSE06": 0.001, "DD-PBE0": 0.001, "r²SCAN": 0.001, "PBEsol": 0.001, "PBEsol on the mesh": 0.001}, "spin_in_its_sphere_in_HSE06": {"p": 0.001}, "isotropic_a_MHz": {"HSE06": 6.82, "DD-PBE0": 7.48, "r²SCAN": 7.82, "PBEsol": 9.42, "PBEsol on the mesh": 8.45}, "axial_b_MHz": {"HSE06": 0.6, "DD-PBE0": 0.66, "r²SCAN": 0.68, "PBEsol": 0.94, "PBEsol on the mesh": 0.93}, "principal_values_in_HSE06_MHz": [8.01, 6.23, 6.22], "axis_of_b_in_HSE06": "0.00 0.89 0.45", "quadrupole_coupling_eQVzz/h_MHz": {"HSE06": -4.72, "DD-PBE0": -4.68, "r²SCAN": -4.6, "PBEsol": -4.54, "PBEsol on the mesh": -4.45}, "η_in_HSE06": 0.67}], "agreement_between_methods": {"about": "Each is against HSE06. The overlap is 1 − Σ|s − s′|/Σ(|s| + |s′|) over all atoms, and is 1 where their spins are the same. The counts and the mean are over the shells above that have a principal value of 5 MHz or more in HSE06, and the mean is of the changes' sizes, in the principal value whose axis lies nearest to that of HSE06's largest.", "DD-PBE0": {"overlap_of_the_atoms'_spins": 0.98, "shells_with_the_same_sign_of_a": "8 of 8", "same_strongest_shell": true, "mean_change_in_the_largest_principal_value_percent": 5}, "r²SCAN": {"overlap_of_the_atoms'_spins": 0.97, "shells_with_the_same_sign_of_a": "8 of 8", "same_strongest_shell": true, "mean_change_in_the_largest_principal_value_percent": 14}, "PBEsol": {"overlap_of_the_atoms'_spins": 0.91, "shells_with_the_same_sign_of_a": "8 of 8", "same_strongest_shell": true, "mean_change_in_the_largest_principal_value_percent": 22}}, "host_crystal": {"space_group": "P6_3mc", "primitive_cell_Å": ["3.1839 0.0000 0.0000", "-1.5920 2.7574 0.0000", "0.0000 0.0000 5.1846"], "supercell_matrix": [[3, -1, 1], [-2, -3, 2], [1, -2, -2]], "nearest_image_Å": 12.6}, "run_times": ["a rough start in PBEsol or PBEsol+U, an HSE06 relaxation, and the couplings in HSE06 and then in the three other methods, and in PBEsol on a mesh, in VASP (157 atoms): 9,339 s on 32 vCPUs (AMD EPYC)."]}